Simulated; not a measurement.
{"material": "amorphous Sc₀.₆Nd₀.₄O₁.₅ on 4H-SiC", "family": "amorphous insulators on GaN and silicon carbide", "design": {"channel": "4H-SiC", "host": "Sc", "guest": "Nd", "share": 0.4, "nitrogen": 0}, "what": "one periodic stack of amorphous Sc₀.₆Nd₀.₄O₁.₅ and 4H-SiC(0001), with two interfaces", "formula": "Nd15Sc23C120H24O69Si120", "method": "Quenched from the melt with the learned potential PET-MAD, and partly relaxed in r²SCAN (our DFT code) with the channel's inner planes held. The barriers use this stack's line-up, HSE06 edges for the channel, and dielectric-dependent PBE0 edges for the vibrating glass. The channel is two mirrored halves, whose backs are capped with hydrogen and face each other across a gap.", "check_against_measurements": {"summary": "Barriers for holes were compared with 18 photoemission values from three groups, mostly of simple oxides on GaN. A change of insulator within one group's values was 0.63 eV off, against 1.03 eV for predicting no change, but among the metal oxides alone it was hardly better than predicting no change. Barriers for electrons failed the same check (1.6 eV off, no better than no change), and oxynitrides, the interface's own dipole and the other properties are unchecked.", "properties": {"barrier for holes": {"bar": "missed, with an error in a change of 0.63 eV, where 0.5 was allowed and predicting no change gives 1.03", "least_change_taken_as_resolved": "0.65 eV"}}, "failed": {"barrier for electrons": "an error in a change of 1.63 eV, against a bar of 0.50 and 1.60 for predicting no change"}}, "known_limit": "Against 12 measured cases on GaN and SiC, ten of this method's conduction edges were within about 0.8 eV, as often high as low. MgO's was about 3 eV too low, and that of an oxide of Al and Ti 1.5 eV too high. So a change in the barrier for electrons between insulators was no better than predicting none. Where our DFT code holds a lanthanide's 4f shell in the core, it uses pslibrary's PAW files with an added f projector. That projector was set by agreement with VASP, so a repeat in VASP isn't wholly independent.", "caveats": ["The learned potential treated Nd as La. DFT has Nd with its 4f shell in the core, so the edges leave out any 4f levels.", "By our own rule, a cell is partly crystallised if its cations' strongest Bragg peak is over half a perfect crystal's. Glassy ones have 0.15 to 0.4 of it, and some lie between.", "The hybrid's gaps of these glasses can miss those of real films by about 2 eV either way. Silica's is 9.9 eV against a measured 8.9 (Afanas'ev and Stesmans, 2000), and MgO's barriers on GaN are 2.3 eV for holes and 0.1 for electrons, against a measured 1.2 and 2.8 (Supardan and colleagues, 2019)."], "quench_ps": 13.8, "partly_crystallised": false, "strongest_bragg_peak_of_the_cations": 0.263, "barriers_ev": {"electrons": -0.116, "holes": 2.515}, "r2scan_gap_at_one_k_point_ev": 1.877, "largest_force_left_ev_angstrom": 0.293, "structure_from_learned_potential": {"lattice_angstrom": [[9.228, 5.328, 0.0], [-9.228, 5.328, 0.0], [0.0, 0.0, 45.434]], "sites_fractional": [["Si", 0.0029, 0.5071, 0.6017], ["Si", 0.1684, 0.8375, 0.6042], ["Si", 0.9961, 0.9979, 0.6039], ["Si", 0.1662, 0.3371, 0.603], ["Si", 0.3355, 0.6722, 0.6036], ["Si", 0.3354, 0.1681, 0.6041], ["Si", 0.502, 0.5017, 0.6049], ["Si", 0.6677, 0.8358, 0.6037], ["Si", 0.5009, 0.0028, 0.6035], ["Si", 0.664, 0.3312, 0.6037], ["Si", 0.8348, 0.6688, 0.604], ["Si", 0.8347, 0.1705, 0.6028], ["C", 0.1699, 0.6723, 0.5889], ["C", 0.3349, 0.0028, 0.5897], ["C", 0.1659, 0.1675, 0.5911], ["C", 0.335, 0.5023, 0.5902], ["C", 0.5023, 0.837, 0.5897], ["C", 0.4997, 0.335, 0.5899], ["C", 0.6674, 0.6685, 0.5904], ["C", 0.8335, 0.0026, 0.5895], ["C", 0.6675, 0.168, 0.5893], ["C", 0.8311, 0.5005, 0.5898], ["C", 0.0002, 0.8345, 0.5898], ["C", 0.0008, 0.3365, 0.5892], ["Si", 0.1675, 0.6681, 0.5477], ["Si", 0.3336, 0.0004, 0.548], ["Si", 0.1666, 0.1666, 0.5484], ["Si", 0.3338, 0.5003, 0.5482], ["Si", 0.5004, 0.834, 0.548], ["Si", 0.4998, 0.3337, 0.5481], ["Si", 0.6666, 0.6668, 0.5483], ["Si", 0.8332, 0.0002, 0.5478], ["Si", 0.6666, 0.1668, 0.5478], ["Si", 0.8325, 0.5001, 0.548], ["Si", 0.9999, 0.8333, 0.5481], ["Si", 0.0001, 0.3337, 0.5476], ["C", 0.1667, 0.5, 0.534], ["C", 0.3333, 0.8333, 0.534], ["C", 0.1667, 1.0, 0.534], ["C", 0.3333, 0.3333, 0.534], ["C", 0.5, 0.6667, 0.534], ["C", 0.5, 0.1667, 0.534], ["C", 0.6667, 0.5, 0.534], ["C", 0.8333, 0.8333, 0.534], ["C", 0.6667, 1.0, 0.534], ["C", 0.8333, 0.3333, 0.534], ["C", 0.0, 0.6667, 0.534], ["C", 0.0, 0.1667, 0.534], ["Si", 0.1667, 0.5, 0.4923], ["Si", 0.3333, 0.8333, 0.4923], ["Si", 0.1667, 1.0, 0.4923], ["Si", 0.3333, 0.3333, 0.4923], ["Si", 0.5, 0.6667, 0.4923], ["Si", 0.5, 0.1667, 0.4923], ["Si", 0.6667, 0.5, 0.4923], ["Si", 0.8333, 0.8333, 0.4923], ["Si", 0.6667, 1.0, 0.4923], ["Si", 0.8333, 0.3333, 0.4923], ["Si", 0.0, 0.6667, 0.4923], ["Si", 0.0, 0.1667, 0.4923], ["C", 0.1667, 0.6667, 0.4785], ["C", 0.3333, 0.0, 0.4785], ["C", 0.1667, 0.1667, 0.4785], ["C", 0.3333, 0.5, 0.4785], ["C", 0.5, 0.8333, 0.4785], ["C", 0.5, 0.3333, 0.4785], ["C", 0.6667, 0.6667, 0.4785], ["C", 0.8333, 0.0, 0.4785], ["C", 0.6667, 0.1667, 0.4785], ["C", 0.8333, 0.5, 0.4785], ["C", 0.0, 0.8333, 0.4785], ["C", 0.0, 0.3333, 0.4785], ["Si", 0.1667, 0.6667, 0.4369], ["Si", 0.3333, 0.0, 0.4369], ["Si", 0.1667, 0.1667, 0.4369], ["Si", 0.3333, 0.5, 0.4369], ["Si", 0.5, 0.8333, 0.4369], ["Si", 0.5, 0.3333, 0.4369], ["Si", 0.6667, 0.6667, 0.4369], ["Si", 0.8333, 0.0, 0.4369], ["Si", 0.6667, 0.1667, 0.4369], ["Si", 0.8333, 0.5, 0.4369], ["Si", 0.0, 0.8333, 0.4369], ["Si", 0.0, 0.3333, 0.4369], ["C", 1.0, 0.5, 0.4232], ["C", 0.1667, 0.8333, 0.4232], ["C", 0.0, 0.0, 0.4232], ["C", 0.1667, 0.3333, 0.4232], ["C", 0.3333, 0.6667, 0.4232], ["C", 0.3333, 0.1667, 0.4232], ["C", 0.5, 0.5, 0.4232], ["C", 0.6667, 0.8333, 0.4232], ["C", 0.5, 1.0, 0.4232], ["C", 0.6667, 0.3333, 0.4232], ["C", 0.8333, 0.6667, 0.4232], ["C", 0.8333, 0.1667, 0.4232], ["Si", 1.0, 0.5, 0.3815], ["Si", 0.1667, 0.8333, 0.3815], ["Si", 0.0, 0.0, 0.3815], ["Si", 0.1667, 0.3333, 0.3815], ["Si", 0.3333, 0.6667, 0.3815], ["Si", 0.3333, 0.1667, 0.3815], ["Si", 0.5, 0.5, 0.3815], ["Si", 0.6667, 0.8333, 0.3815], ["Si", 0.5, 1.0, 0.3815], ["Si", 0.6667, 0.3333, 0.3815], ["Si", 0.8333, 0.6667, 0.3815], ["Si", 0.8333, 0.1667, 0.3815], ["C", 0.1667, 0.6667, 0.3676], ["C", 0.3333, 0.0, 0.3676], ["C", 0.1667, 0.1667, 0.3676], ["C", 0.3333, 0.5, 0.3676], ["C", 0.5, 0.8333, 0.3676], ["C", 0.5, 0.3333, 0.3676], ["C", 0.6667, 0.6667, 0.3676], ["C", 0.8333, 0.0, 0.3676], ["C", 0.6667, 0.1667, 0.3676], ["C", 0.8333, 0.5, 0.3676], ["C", 0.0, 0.8333, 0.3676], ["C", 0.0, 0.3333, 0.3676], ["H", 0.1667, 0.6667, 0.3441], ["H", 0.3333, 0.0, 0.3441], ["H", 0.1667, 0.1667, 0.3441], ["H", 0.3333, 0.5, 0.3441], ["H", 0.5, 0.8333, 0.3441], ["H", 0.5, 0.3333, 0.3441], ["H", 0.6667, 0.6667, 0.3441], ["H", 0.8333, 0.0, 0.3441], ["H", 0.6667, 0.1667, 0.3441], ["H", 0.8333, 0.5, 0.3441], ["H", 0.0, 0.8333, 0.3441], ["H", 0.0, 0.3333, 0.3441], ["Si", 0.0047, 0.5004, 0.9994], ["Si", 0.1642, 0.8313, 0.0006], ["Si", 0.9997, 0.0015, 0.0004], ["Si", 0.1687, 0.3321, 0.9988], ["Si", 0.3351, 0.6708, 0.9992], ["Si", 0.3329, 0.1635, 0.9987], ["Si", 0.4984, 0.4951, 0.999], ["Si", 0.6647, 0.8301, 0.9993], ["Si", 0.5055, 0.0003, 0.9988], ["Si", 0.6666, 0.3304, 0.9995], ["Si", 0.8292, 0.6614, 0.0006], ["Si", 0.8363, 0.1692, 1.0], ["C", 0.1675, 0.6671, 0.0138], ["C", 0.3346, 0.9983, 0.0126], ["C", 0.1683, 0.166, 0.0134], ["C", 0.3339, 0.5008, 0.0125], ["C", 0.5013, 0.8335, 0.0137], ["C", 0.4991, 0.3296, 0.0131], ["C", 0.6644, 0.6632, 0.0135], ["C", 0.8322, 0.9988, 0.0133], ["C", 0.6681, 0.1668, 0.0137], ["C", 0.8345, 0.4976, 0.0132], ["C", 0.9967, 0.8315, 0.0135], ["C", 0.0041, 0.3345, 0.0135], ["Si", 0.1669, 0.6666, 0.0554], ["Si", 0.3339, 1.0, 0.0549], ["Si", 0.1672, 0.1669, 0.0552], ["Si", 0.3334, 0.5003, 0.0547], ["Si", 0.5002, 0.8334, 0.0552], ["Si", 0.4996, 0.3325, 0.055], ["Si", 0.666, 0.666, 0.0552], ["Si", 0.8329, 0.9997, 0.0552], ["Si", 0.6667, 0.1666, 0.0552], ["Si", 0.8335, 0.4993, 0.0552], ["Si", 0.9992, 0.833, 0.0554], ["Si", 0.001, 0.3338, 0.0552], ["C", 0.1667, 0.5, 0.0692], ["C", 0.3333, 0.8333, 0.0692], ["C", 0.1667, 1.0, 0.0692], ["C", 0.3333, 0.3333, 0.0692], ["C", 0.5, 0.6667, 0.0692], ["C", 0.5, 0.1667, 0.0692], ["C", 0.6667, 0.5, 0.0692], ["C", 0.8333, 0.8333, 0.0692], ["C", 0.6667, 1.0, 0.0692], ["C", 0.8333, 0.3333, 0.0692], ["C", 0.0, 0.6667, 0.0692], ["C", 0.0, 0.1667, 0.0692], ["Si", 0.1667, 0.5, 0.1108], ["Si", 0.3333, 0.8333, 0.1108], ["Si", 0.1667, 1.0, 0.1108], ["Si", 0.3333, 0.3333, 0.1108], ["Si", 0.5, 0.6667, 0.1108], ["Si", 0.5, 0.1667, 0.1108], ["Si", 0.6667, 0.5, 0.1108], ["Si", 0.8333, 0.8333, 0.1108], ["Si", 0.6667, 1.0, 0.1108], ["Si", 0.8333, 0.3333, 0.1108], ["Si", 0.0, 0.6667, 0.1108], ["Si", 0.0, 0.1667, 0.1108], ["C", 0.1667, 0.6667, 0.1247], ["C", 0.3333, 0.0, 0.1247], ["C", 0.1667, 0.1667, 0.1247], ["C", 0.3333, 0.5, 0.1247], ["C", 0.5, 0.8333, 0.1247], ["C", 0.5, 0.3333, 0.1247], ["C", 0.6667, 0.6667, 0.1247], ["C", 0.8333, 0.0, 0.1247], ["C", 0.6667, 0.1667, 0.1247], ["C", 0.8333, 0.5, 0.1247], ["C", 0.0, 0.8333, 0.1247], ["C", 0.0, 0.3333, 0.1247], ["Si", 0.1667, 0.6667, 0.1663], ["Si", 0.3333, 0.0, 0.1663], ["Si", 0.1667, 0.1667, 0.1663], ["Si", 0.3333, 0.5, 0.1663], ["Si", 0.5, 0.8333, 0.1663], ["Si", 0.5, 0.3333, 0.1663], ["Si", 0.6667, 0.6667, 0.1663], ["Si", 0.8333, 0.0, 0.1663], ["Si", 0.6667, 0.1667, 0.1663], ["Si", 0.8333, 0.5, 0.1663], ["Si", 0.0, 0.8333, 0.1663], ["Si", 0.0, 0.3333, 0.1663], ["C", 1.0, 0.5, 0.18], ["C", 0.1667, 0.8333, 0.18], ["C", 0.0, 0.0, 0.18], ["C", 0.1667, 0.3333, 0.18], ["C", 0.3333, 0.6667, 0.18], ["C", 0.3333, 0.1667, 0.18], ["C", 0.5, 0.5, 0.18], ["C", 0.6667, 0.8333, 0.18], ["C", 0.5, 1.0, 0.18], ["C", 0.6667, 0.3333, 0.18], ["C", 0.8333, 0.6667, 0.18], ["C", 0.8333, 0.1667, 0.18], ["Si", 1.0, 0.5, 0.2217], ["Si", 0.1667, 0.8333, 0.2217], ["Si", 0.0, 0.0, 0.2217], ["Si", 0.1667, 0.3333, 0.2217], ["Si", 0.3333, 0.6667, 0.2217], ["Si", 0.3333, 0.1667, 0.2217], ["Si", 0.5, 0.5, 0.2217], ["Si", 0.6667, 0.8333, 0.2217], ["Si", 0.5, 1.0, 0.2217], ["Si", 0.6667, 0.3333, 0.2217], ["Si", 0.8333, 0.6667, 0.2217], ["Si", 0.8333, 0.1667, 0.2217], ["C", 0.1667, 0.6667, 0.2356], ["C", 0.3333, 0.0, 0.2356], ["C", 0.1667, 0.1667, 0.2356], ["C", 0.3333, 0.5, 0.2356], ["C", 0.5, 0.8333, 0.2356], ["C", 0.5, 0.3333, 0.2356], ["C", 0.6667, 0.6667, 0.2356], ["C", 0.8333, 0.0, 0.2356], ["C", 0.6667, 0.1667, 0.2356], ["C", 0.8333, 0.5, 0.2356], ["C", 0.0, 0.8333, 0.2356], ["C", 0.0, 0.3333, 0.2356], ["H", 0.1667, 0.6667, 0.2591], ["H", 0.3333, 0.0, 0.2591], ["H", 0.1667, 0.1667, 0.2591], ["H", 0.3333, 0.5, 0.2591], ["H", 0.5, 0.8333, 0.2591], ["H", 0.5, 0.3333, 0.2591], ["H", 0.6667, 0.6667, 0.2591], ["H", 0.8333, 0.0, 0.2591], ["H", 0.6667, 0.1667, 0.2591], ["H", 0.8333, 0.5, 0.2591], ["H", 0.0, 0.8333, 0.2591], ["H", 0.0, 0.3333, 0.2591], ["O", 0.8379, 0.1772, 0.6397], ["O", 0.3538, 0.0026, 0.8469], ["O", 0.5823, 0.0664, 0.6973], ["Sc", 0.3326, 0.5141, 0.6623], ["O", 0.9947, 0.9528, 0.7019], ["O", 0.5759, 0.3293, 0.698], ["O", 0.7048, 0.8232, 0.8158], ["O", 0.5161, 0.0013, 0.9629], ["O", 0.9897, 0.4789, 0.7558], ["O", 0.9211, 0.6628, 0.7924], ["Sc", 0.5657, 0.1327, 0.8619], ["Sc", 0.6752, 0.0127, 0.6636], ["O", 0.5314, 0.6104, 0.7489], ["O", 0.8009, 0.14, 0.7549], ["Sc", 0.1727, 0.2296, 0.7989], ["O", 0.4692, 0.6034, 0.9071], ["Nd", 0.5309, 0.8521, 0.7317], ["Nd", 0.1598, 0.1505, 0.673], ["O", 0.339, 0.1649, 0.6404], ["O", 0.0532, 0.7637, 0.7315], ["O", 0.0585, 0.9067, 0.8508], ["O", 0.2313, 0.2454, 0.8437], ["Nd", 0.1535, 0.7338, 0.8521], ["O", 0.769, 0.6445, 0.8606], ["Sc", 0.9817, 0.3624, 0.6654], ["Sc", 0.4068, 0.9686, 0.8], ["O", 0.6127, 0.3393, 0.8539], ["O", 0.3623, 0.2329, 0.7866], ["O", 0.2351, 0.4216, 0.785], ["Sc", 0.9842, 0.8291, 0.9419], ["O", 0.012, 0.5054, 0.9631], ["O", 0.011, 0.1773, 0.9073], ["Sc", 0.5499, 0.3245, 0.805], ["O", 0.9485, 0.6715, 0.9059], ["O", 0.6682, 0.3328, 0.9629], ["Sc", 0.9075, 0.0563, 0.728], ["O", 0.8134, 0.8956, 0.7587], ["O", 0.1269, 0.9726, 0.9094], ["Sc", 0.1371, 0.7112, 0.767], ["O", 0.9505, 0.4752, 0.8452], ["Nd", 0.229, 0.5206, 0.9276], ["O", 0.7532, 0.653, 0.6958], ["Sc", 0.7795, 0.691, 0.8186], ["O", 0.872, 0.3787, 0.904], ["Sc", 0.9149, 0.8161, 0.8831], ["Sc", 0.8462, 0.4791, 0.9384], ["Nd", 0.1622, 0.4316, 0.7339], ["O", 0.252, 0.7073, 0.8951], ["O", 0.8339, 0.6699, 0.6406], ["Sc", 0.7025, 0.4869, 0.6681], ["O", 0.3309, 0.161, 0.9618], ["O", 0.3153, 0.388, 0.6983], ["Nd", 0.7558, 0.0329, 0.9276], ["O", 0.8236, 0.653, 0.9634], ["O", 0.161, 0.3443, 0.6402], ["Sc", 0.6299, 0.6488, 0.9357], ["O", 0.8705, 0.455, 0.6866], ["O", 0.1689, 0.8423, 0.6397], ["O", 0.5107, 0.013, 0.6399], ["O", 0.1209, 0.1514, 0.7484], ["Nd", 0.0866, 0.6947, 0.6783], ["Nd", 0.3332, 0.9022, 0.9289], ["Nd", 0.7976, 0.6765, 0.7456], ["O", 0.543, 0.905, 0.7805], ["Sc", 0.1571, 0.1641, 0.9335], ["O", 0.6514, 0.4703, 0.9115], ["O", 0.0083, 0.5176, 0.6371], ["O", 0.7296, 0.9202, 0.6971], ["O", 0.3299, 0.6832, 0.9631], ["Nd", 0.7555, 0.2897, 0.7247], ["O", 0.96, 0.2355, 0.701], ["Nd", 0.8721, 0.3707, 0.797], ["O", 0.982, 0.9873, 0.64], ["Nd", 0.9592, 0.2539, 0.8651], ["O", 0.1672, 0.5295, 0.6861], ["O", 0.4878, 0.1241, 0.9042], ["Sc", 0.8257, 0.8303, 0.6706], ["O", 0.2722, 0.9383, 0.767], ["Sc", 0.4985, 0.2834, 0.9321], ["O", 0.0061, 0.0052, 0.9637], ["O", 0.6776, 0.8472, 0.6401], ["Nd", 0.4861, 0.465, 0.8707], ["Nd", 0.4344, 0.344, 0.7366], ["O", 0.6481, 0.3178, 0.6398], ["O", 0.9451, 0.1844, 0.8115], ["Sc", 0.4758, 0.1467, 0.6715], ["Sc", 0.7675, 0.0012, 0.7913], ["O", 0.81, 0.8362, 0.9167], ["O", 0.3429, 0.6761, 0.6392], ["O", 0.4998, 0.4859, 0.963], ["O", 0.1742, 0.3268, 0.9625], ["O", 0.2679, 0.746, 0.8085], ["O", 0.3075, 0.089, 0.7034], ["O", 0.7254, 0.0943, 0.8729], ["O", 0.1495, 0.8287, 0.9643], ["O", 0.2942, 0.6829, 0.746], ["Sc", 0.8051, 0.4798, 0.8762], ["Sc", 0.1634, 0.9843, 0.7353], ["O", 0.6581, 0.8195, 0.9633], ["O", 0.57, 0.523, 0.8151], ["O", 0.5029, 0.5014, 0.6414], ["O", 0.842, 0.1762, 0.9646], ["Sc", 0.2303, 0.0868, 0.868], ["Nd", 0.4451, 0.645, 0.794], ["O", 0.3301, 0.2709, 0.9042], ["O", 0.661, 0.384, 0.7651], ["O", 0.6023, 0.1602, 0.8119]]}, "structure_after_r2scan": {"lattice_angstrom": [[9.228, 5.328, 0.0], [-9.228, 5.328, 0.0], [0.0, 0.0, 45.434]], "sites_fractional": [["Si", 0.0029, 0.506, 0.6022], ["Si", 0.1679, 0.8358, 0.6049], ["Si", 0.9974, 0.9981, 0.6042], ["Si", 0.1663, 0.3353, 0.6035], ["Si", 0.3355, 0.6707, 0.6039], ["Si", 0.3354, 0.1672, 0.6045], ["Si", 0.5021, 0.5009, 0.6052], ["Si", 0.6682, 0.835, 0.6037], ["Si", 0.5002, 0.0017, 0.6037], ["Si", 0.6641, 0.3305, 0.6038], ["Si", 0.8355, 0.6683, 0.6039], ["Si", 0.8345, 0.1696, 0.603], ["C", 0.1698, 0.6711, 0.5894], ["C", 0.3342, 0.0015, 0.5902], ["C", 0.1666, 0.1671, 0.5912], ["C", 0.3346, 0.501, 0.5906], ["C", 0.5021, 0.836, 0.59], ["C", 0.4998, 0.3343, 0.5902], ["C", 0.6675, 0.6676, 0.5905], ["C", 0.8341, 0.0022, 0.5897], ["C", 0.6673, 0.1672, 0.5896], ["C", 0.8317, 0.4998, 0.59], ["C", 0.0008, 0.8344, 0.59], ["C", 0.001, 0.3357, 0.5897], ["Si", 0.1675, 0.668, 0.548], ["Si", 0.3334, 0.0, 0.5483], ["Si", 0.1667, 0.1665, 0.5485], ["Si", 0.3337, 0.5, 0.5483], ["Si", 0.5003, 0.8339, 0.5481], ["Si", 0.4998, 0.3335, 0.5483], ["Si", 0.6666, 0.6665, 0.5483], ["Si", 0.8333, 0.0002, 0.548], ["Si", 0.6666, 0.1666, 0.5479], ["Si", 0.8325, 0.4999, 0.5481], ["Si", 0.0001, 0.8333, 0.5483], ["Si", 0.0002, 0.3335, 0.5478], ["C", 0.1667, 0.5, 0.534], ["C", 0.3333, 0.8333, 0.534], ["C", 0.1667, 1.0, 0.534], ["C", 0.3333, 0.3333, 0.534], ["C", 0.5, 0.6667, 0.534], ["C", 0.5, 0.1667, 0.534], ["C", 0.6667, 0.5, 0.534], ["C", 0.8333, 0.8333, 0.534], ["C", 0.6667, 1.0, 0.534], ["C", 0.8333, 0.3333, 0.534], ["C", 0.0, 0.6667, 0.534], ["C", 0.0, 0.1667, 0.534], ["Si", 0.1667, 0.5, 0.4923], ["Si", 0.3333, 0.8333, 0.4923], ["Si", 0.1667, 1.0, 0.4923], ["Si", 0.3333, 0.3333, 0.4923], ["Si", 0.5, 0.6667, 0.4923], ["Si", 0.5, 0.1667, 0.4923], ["Si", 0.6667, 0.5, 0.4923], ["Si", 0.8333, 0.8333, 0.4923], ["Si", 0.6667, 1.0, 0.4923], ["Si", 0.8333, 0.3333, 0.4923], ["Si", 0.0, 0.6667, 0.4923], ["Si", 0.0, 0.1667, 0.4923], ["C", 0.1667, 0.6667, 0.4785], ["C", 0.3333, 0.0, 0.4785], ["C", 0.1667, 0.1667, 0.4785], ["C", 0.3333, 0.5, 0.4785], ["C", 0.5, 0.8333, 0.4785], ["C", 0.5, 0.3333, 0.4785], ["C", 0.6667, 0.6667, 0.4785], ["C", 0.8333, 0.0, 0.4785], ["C", 0.6667, 0.1667, 0.4785], ["C", 0.8333, 0.5, 0.4785], ["C", 0.0, 0.8333, 0.4785], ["C", 0.0, 0.3333, 0.4785], ["Si", 0.1667, 0.6667, 0.4369], ["Si", 0.3333, 0.0, 0.4369], ["Si", 0.1667, 0.1667, 0.4369], ["Si", 0.3333, 0.5, 0.4369], ["Si", 0.5, 0.8333, 0.4369], ["Si", 0.5, 0.3333, 0.4369], ["Si", 0.6667, 0.6667, 0.4369], ["Si", 0.8333, 0.0, 0.4369], ["Si", 0.6667, 0.1667, 0.4369], ["Si", 0.8333, 0.5, 0.4369], ["Si", 0.0, 0.8333, 0.4369], ["Si", 0.0, 0.3333, 0.4369], ["C", 1.0, 0.5, 0.4232], ["C", 0.1667, 0.8333, 0.4232], ["C", 0.0, 0.0, 0.4232], ["C", 0.1667, 0.3333, 0.4232], ["C", 0.3333, 0.6667, 0.4232], ["C", 0.3333, 0.1667, 0.4232], ["C", 0.5, 0.5, 0.4232], ["C", 0.6667, 0.8333, 0.4232], ["C", 0.5, 1.0, 0.4232], ["C", 0.6667, 0.3333, 0.4232], ["C", 0.8333, 0.6667, 0.4232], ["C", 0.8333, 0.1667, 0.4232], ["Si", 1.0, 0.5, 0.3815], ["Si", 0.1667, 0.8333, 0.3815], ["Si", 0.0, 0.0, 0.3815], ["Si", 0.1667, 0.3333, 0.3815], ["Si", 0.3333, 0.6667, 0.3815], ["Si", 0.3333, 0.1667, 0.3815], ["Si", 0.5, 0.5, 0.3815], ["Si", 0.6667, 0.8333, 0.3815], ["Si", 0.5, 1.0, 0.3815], ["Si", 0.6667, 0.3333, 0.3815], ["Si", 0.8333, 0.6667, 0.3815], ["Si", 0.8333, 0.1667, 0.3815], ["C", 0.1667, 0.6667, 0.3676], ["C", 0.3333, 0.0, 0.3676], ["C", 0.1667, 0.1667, 0.3676], ["C", 0.3333, 0.5, 0.3676], ["C", 0.5, 0.8333, 0.3676], ["C", 0.5, 0.3333, 0.3676], ["C", 0.6667, 0.6667, 0.3676], ["C", 0.8333, 0.0, 0.3676], ["C", 0.6667, 0.1667, 0.3676], ["C", 0.8333, 0.5, 0.3676], ["C", 0.0, 0.8333, 0.3676], ["C", 0.0, 0.3333, 0.3676], ["H", 0.1667, 0.6667, 0.3441], ["H", 0.3333, 0.0, 0.3441], ["H", 0.1667, 0.1667, 0.3441], ["H", 0.3333, 0.5, 0.3441], ["H", 0.5, 0.8333, 0.3441], ["H", 0.5, 0.3333, 0.3441], ["H", 0.6667, 0.6667, 0.3441], ["H", 0.8333, 0.0, 0.3441], ["H", 0.6667, 0.1667, 0.3441], ["H", 0.8333, 0.5, 0.3441], ["H", 0.0, 0.8333, 0.3441], ["H", 0.0, 0.3333, 0.3441], ["Si", 0.0017, 0.4986, 0.9995], ["Si", 0.1645, 0.8305, 0.0007], ["Si", 0.9976, 0.9999, 0.0003], ["Si", 0.1652, 0.3312, 0.9986], ["Si", 0.3334, 0.6703, 0.9989], ["Si", 0.3306, 0.1627, 0.9989], ["Si", 0.4956, 0.4958, 0.9986], ["Si", 0.6643, 0.829, 0.9989], ["Si", 0.5035, 0.9996, 0.998], ["Si", 0.6639, 0.3295, 0.9993], ["Si", 0.8284, 0.6594, 0.0003], ["Si", 0.8337, 0.1677, 0.9995], ["C", 0.1662, 0.666, 0.0138], ["C", 0.3338, 0.9981, 0.0126], ["C", 0.1659, 0.1651, 0.0132], ["C", 0.3316, 0.5001, 0.0123], ["C", 0.5008, 0.8332, 0.0131], ["C", 0.4971, 0.3304, 0.0127], ["C", 0.6636, 0.6622, 0.0131], ["C", 0.8308, 0.9978, 0.0132], ["C", 0.6658, 0.1657, 0.0133], ["C", 0.8321, 0.4961, 0.0134], ["C", 0.9961, 0.8304, 0.0132], ["C", 0.0011, 0.3326, 0.0135], ["Si", 0.1668, 0.6663, 0.0553], ["Si", 0.334, 0.9999, 0.0548], ["Si", 0.1666, 0.1667, 0.0551], ["Si", 0.3329, 0.5001, 0.0546], ["Si", 0.5002, 0.8335, 0.0548], ["Si", 0.4993, 0.3327, 0.0548], ["Si", 0.6657, 0.6657, 0.055], ["Si", 0.8325, 0.9995, 0.055], ["Si", 0.6662, 0.1663, 0.0549], ["Si", 0.8329, 0.4989, 0.0552], ["Si", 0.9989, 0.8326, 0.0553], ["Si", 0.0004, 0.3333, 0.055], ["C", 0.1667, 0.5, 0.0692], ["C", 0.3333, 0.8333, 0.0692], ["C", 0.1667, 1.0, 0.0692], ["C", 0.3333, 0.3333, 0.0692], ["C", 0.5, 0.6667, 0.0692], ["C", 0.5, 0.1667, 0.0692], ["C", 0.6667, 0.5, 0.0692], ["C", 0.8333, 0.8333, 0.0692], ["C", 0.6667, 1.0, 0.0692], ["C", 0.8333, 0.3333, 0.0692], ["C", 0.0, 0.6667, 0.0692], ["C", 0.0, 0.1667, 0.0692], ["Si", 0.1667, 0.5, 0.1108], ["Si", 0.3333, 0.8333, 0.1108], ["Si", 0.1667, 1.0, 0.1108], ["Si", 0.3333, 0.3333, 0.1108], ["Si", 0.5, 0.6667, 0.1108], ["Si", 0.5, 0.1667, 0.1108], ["Si", 0.6667, 0.5, 0.1108], ["Si", 0.8333, 0.8333, 0.1108], ["Si", 0.6667, 1.0, 0.1108], ["Si", 0.8333, 0.3333, 0.1108], ["Si", 0.0, 0.6667, 0.1108], ["Si", 0.0, 0.1667, 0.1108], ["C", 0.1667, 0.6667, 0.1247], ["C", 0.3333, 0.0, 0.1247], ["C", 0.1667, 0.1667, 0.1247], ["C", 0.3333, 0.5, 0.1247], ["C", 0.5, 0.8333, 0.1247], ["C", 0.5, 0.3333, 0.1247], ["C", 0.6667, 0.6667, 0.1247], ["C", 0.8333, 0.0, 0.1247], ["C", 0.6667, 0.1667, 0.1247], ["C", 0.8333, 0.5, 0.1247], ["C", 0.0, 0.8333, 0.1247], ["C", 0.0, 0.3333, 0.1247], ["Si", 0.1667, 0.6667, 0.1663], ["Si", 0.3333, 0.0, 0.1663], ["Si", 0.1667, 0.1667, 0.1663], ["Si", 0.3333, 0.5, 0.1663], ["Si", 0.5, 0.8333, 0.1663], ["Si", 0.5, 0.3333, 0.1663], ["Si", 0.6667, 0.6667, 0.1663], ["Si", 0.8333, 0.0, 0.1663], ["Si", 0.6667, 0.1667, 0.1663], ["Si", 0.8333, 0.5, 0.1663], ["Si", 0.0, 0.8333, 0.1663], ["Si", 0.0, 0.3333, 0.1663], ["C", 1.0, 0.5, 0.18], ["C", 0.1667, 0.8333, 0.18], ["C", 0.0, 0.0, 0.18], ["C", 0.1667, 0.3333, 0.18], ["C", 0.3333, 0.6667, 0.18], ["C", 0.3333, 0.1667, 0.18], ["C", 0.5, 0.5, 0.18], ["C", 0.6667, 0.8333, 0.18], ["C", 0.5, 1.0, 0.18], ["C", 0.6667, 0.3333, 0.18], ["C", 0.8333, 0.6667, 0.18], ["C", 0.8333, 0.1667, 0.18], ["Si", 1.0, 0.5, 0.2217], ["Si", 0.1667, 0.8333, 0.2217], ["Si", 0.0, 0.0, 0.2217], ["Si", 0.1667, 0.3333, 0.2217], ["Si", 0.3333, 0.6667, 0.2217], ["Si", 0.3333, 0.1667, 0.2217], ["Si", 0.5, 0.5, 0.2217], ["Si", 0.6667, 0.8333, 0.2217], ["Si", 0.5, 1.0, 0.2217], ["Si", 0.6667, 0.3333, 0.2217], ["Si", 0.8333, 0.6667, 0.2217], ["Si", 0.8333, 0.1667, 0.2217], ["C", 0.1667, 0.6667, 0.2356], ["C", 0.3333, 0.0, 0.2356], ["C", 0.1667, 0.1667, 0.2356], ["C", 0.3333, 0.5, 0.2356], ["C", 0.5, 0.8333, 0.2356], ["C", 0.5, 0.3333, 0.2356], ["C", 0.6667, 0.6667, 0.2356], ["C", 0.8333, 0.0, 0.2356], ["C", 0.6667, 0.1667, 0.2356], ["C", 0.8333, 0.5, 0.2356], ["C", 0.0, 0.8333, 0.2356], ["C", 0.0, 0.3333, 0.2356], ["H", 0.1667, 0.6667, 0.2591], ["H", 0.3333, 0.0, 0.2591], ["H", 0.1667, 0.1667, 0.2591], ["H", 0.3333, 0.5, 0.2591], ["H", 0.5, 0.8333, 0.2591], ["H", 0.5, 0.3333, 0.2591], ["H", 0.6667, 0.6667, 0.2591], ["H", 0.8333, 0.0, 0.2591], ["H", 0.6667, 0.1667, 0.2591], ["H", 0.8333, 0.5, 0.2591], ["H", 0.0, 0.8333, 0.2591], ["H", 0.0, 0.3333, 0.2591], ["O", 0.837, 0.1757, 0.6401], ["O", 0.3607, 0.9711, 0.8462], ["O", 0.5928, 0.0754, 0.6974], ["Sc", 0.3312, 0.5109, 0.663], ["O", 0.0006, 0.9584, 0.703], ["O", 0.5815, 0.334, 0.6987], ["O", 0.7023, 0.807, 0.8131], ["O", 0.5096, 0.0004, 0.9617], ["O", 0.9895, 0.4696, 0.7568], ["O", 0.9169, 0.6663, 0.7891], ["Sc", 0.561, 0.1189, 0.8619], ["Sc", 0.6737, 0.0106, 0.6634], ["O", 0.5412, 0.6062, 0.748], ["O", 0.8072, 0.1467, 0.7575], ["Sc", 0.1896, 0.2154, 0.7966], ["O", 0.5001, 0.6156, 0.9038], ["Nd", 0.5468, 0.8303, 0.7325], ["Nd", 0.1654, 0.15, 0.6736], ["O", 0.3387, 0.1647, 0.641], ["O", 0.0595, 0.7602, 0.7299], ["O", 0.0792, 0.883, 0.8526], ["O", 0.2799, 0.2285, 0.8411], ["Nd", 0.1633, 0.7143, 0.8536], ["O", 0.7698, 0.6371, 0.8597], ["Sc", 0.9826, 0.3589, 0.6659], ["Sc", 0.4029, 0.9451, 0.8008], ["O", 0.6229, 0.3315, 0.8527], ["O", 0.3673, 0.2191, 0.7799], ["O", 0.2494, 0.4054, 0.7811], ["Sc", 0.9886, 0.8267, 0.9419], ["O", 0.0038, 0.5023, 0.9636], ["O", 0.001, 0.1568, 0.9061], ["Sc", 0.5416, 0.3066, 0.8044], ["O", 0.9489, 0.6585, 0.905], ["O", 0.6611, 0.3328, 0.9627], ["Sc", 0.9085, 0.0564, 0.7288], ["O", 0.7828, 0.8844, 0.755], ["O", 0.1329, 0.9672, 0.9104], ["Sc", 0.1312, 0.6973, 0.7667], ["O", 0.954, 0.4651, 0.8448], ["Nd", 0.2832, 0.5226, 0.9281], ["O", 0.7664, 0.6567, 0.6956], ["Sc", 0.7678, 0.6695, 0.8173], ["O", 0.8536, 0.357, 0.9027], ["Sc", 0.9224, 0.8053, 0.8823], ["Sc", 0.8443, 0.4666, 0.9379], ["Nd", 0.1613, 0.4306, 0.7338], ["O", 0.2597, 0.6946, 0.8968], ["O", 0.8357, 0.6687, 0.6406], ["Sc", 0.7065, 0.4874, 0.6681], ["O", 0.3265, 0.1596, 0.9621], ["O", 0.3084, 0.3797, 0.6996], ["Nd", 0.7644, 0.0167, 0.9287], ["O", 0.8239, 0.649, 0.9629], ["O", 0.1617, 0.3394, 0.6411], ["Sc", 0.6452, 0.6453, 0.9347], ["O", 0.8709, 0.4503, 0.6871], ["O", 0.1677, 0.8384, 0.6406], ["O", 0.5095, 0.0114, 0.6403], ["O", 0.0956, 0.1157, 0.7547], ["Nd", 0.0783, 0.685, 0.6782], ["Nd", 0.3261, 0.8884, 0.9295], ["Nd", 0.8079, 0.6863, 0.745], ["O", 0.5413, 0.8902, 0.7803], ["Sc", 0.151, 0.1617, 0.9339], ["O", 0.65, 0.4599, 0.911], ["O", 0.0067, 0.5131, 0.6378], ["O", 0.7327, 0.9195, 0.6963], ["O", 0.333, 0.6852, 0.9628], ["Nd", 0.7571, 0.2894, 0.7252], ["O", 0.9649, 0.2375, 0.7027], ["Nd", 0.8649, 0.3434, 0.7971], ["O", 0.9874, 0.9917, 0.6406], ["Nd", 0.9316, 0.239, 0.8677], ["O", 0.1691, 0.5308, 0.6867], ["O", 0.4408, 0.1164, 0.8989], ["Sc", 0.832, 0.8338, 0.67], ["O", 0.2585, 0.9207, 0.7703], ["Sc", 0.4877, 0.2803, 0.9324], ["O", 0.0005, 0.0001, 0.9635], ["O", 0.6794, 0.846, 0.6401], ["Nd", 0.4949, 0.4489, 0.8701], ["Nd", 0.4497, 0.3558, 0.7362], ["O", 0.6494, 0.3179, 0.6401], ["O", 0.9263, 0.173, 0.8157], ["Sc", 0.48, 0.1496, 0.6718], ["Sc", 0.7598, 0.9918, 0.7917], ["O", 0.8207, 0.83, 0.9164], ["O", 0.3436, 0.6718, 0.6397], ["O", 0.4924, 0.492, 0.962], ["O", 0.1704, 0.3248, 0.9623], ["O", 0.2708, 0.7197, 0.809], ["O", 0.312, 0.0945, 0.7044], ["O", 0.7038, 0.0695, 0.8781], ["O", 0.1536, 0.8287, 0.9643], ["O", 0.2995, 0.6732, 0.7467], ["Sc", 0.8097, 0.4745, 0.8752], ["Sc", 0.1704, 0.982, 0.7366], ["O", 0.6631, 0.8168, 0.9627], ["O", 0.5565, 0.5042, 0.8151], ["O", 0.5022, 0.5002, 0.6418], ["O", 0.8368, 0.1722, 0.9641], ["Sc", 0.2496, 0.0658, 0.8693], ["Nd", 0.4403, 0.6341, 0.7933], ["O", 0.3276, 0.3006, 0.9086], ["O", 0.6662, 0.3749, 0.7657], ["O", 0.5999, 0.1464, 0.8118]]}, "definitions": "The barrier for holes is the channel's valence edge less the insulator's, and that for electrons is the insulator's conduction edge less the channel's. By our own rule, the glass's valence edge passes over one filled level for every 20 anions, which in oxides usually puts it 0.2 to 0.7 eV under the highest, and with nitrogen can put it further. Its conduction edge passes over up to as many empty levels that are spread over fewer than ten atoms.", "run_times": ["r²SCAN and HSE06 on the channel's crystal in our DFT code (8 atoms): 8 s on 16 vCPUs (Intel Xeon).", "melt, quench and vibrations of the glass with PET-MAD, 6 runs (100 atoms): 1,866 to 2,410 s each on 4 vCPUs (AMD EPYC).", "r²SCAN relaxation of the glass in our DFT code, 6 runs (100 atoms): 158 to 537 s each on 16 vCPUs (AMD EPYC).", "levels of the glass in our DFT code, once with HSE06 and twice with dielectric-dependent PBE0, 6 runs (100 atoms): 248 to 1,832 s each on 16 vCPUs (AMD EPYC, Intel Xeon).", "melt and quench of the insulator on the channel with PET-MAD, 10 runs (275 atoms): 833 to 2,153 s each on 16 vCPUs (AMD EPYC, Intel Xeon).", "r²SCAN relaxation of the stack in our DFT code, 10 runs (371 atoms): 246 to 1,046 s each on 16 vCPUs (AMD EPYC, Intel Xeon)."]}